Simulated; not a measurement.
{"formula": "CsRb3Tl2F6", "space_group": "C2/m", "property": "effective masses", "method": {"name": "r²SCAN without spin–orbit coupling or phonons, as the bare bands' conductivity masses, averaged over each edge's carriers at 300 K", "program": "The DFT code and BoltzTraP2 26.3.1"}, "notes": ["A carrier's mass is the harmonic mean over directions.", "The distance to the next band is the least at one k-point, among the states within 0.1 eV of the edge.", "Spin–orbit coupling on its heavy atoms can change the masses markedly.", "Values are capped at 50 mₑ. A heavier mass is only rough, and the interpolation's noise can make it far too light.", "Coordinates of k are in the reciprocal axes of the conventional cell.", "The remaining notes are on the crystal's structure and ground state.", "Without spin–orbit coupling, the gap in r²SCAN of a halide of Tl or Pb is typically about 10% too narrow.", "With spin–orbit coupling a gap in r²SCAN is usually too narrow, so it needn't be nearer the real one than the gap without."], "caution": "Some of these results are doubtful; see the notes after them.", "structure": {"cell": {"a": 17.591, "b": 4.003, "c": 8.047, "beta": 103.52}, "sites": [["Cs", "2a", 0, 0, 0], ["Rb", "2c", 0, 0, 0.5], ["Rb", "4i", 0.3327, 0, 0.167], ["Tl", "4i", 0.3298, 0, 0.6636], ["F", "4i", 0.1728, 0, 0.0899], ["F", "4i", 0.1741, 0, 0.5862], ["F", "4i", 0.4956, 0, 0.2631]], "relaxed_in": "r²SCAN", "starting_structure": "a calculated one from the Alexandria database"}, "values": {"electron_mass_mₑ": 0.94, "electron_masses_by_direction_mₑ": {"along b": 0.62, "at 9° from the normal to the ab plane": 0.96, "at 9° from a": 1.9}, "electron_density_of_states_mass_mₑ": 1.1, "effective_density_of_conduction_states_at_300_K_per_cm3": 2.9e+19, "conduction_bottom_at": "zone-boundary point k = (1, 0, −0.5)", "distance_to_the_next_conduction_band_eV": 0.09, "hole_mass_mₑ": 7.5, "hole_masses_by_direction_mₑ": {"along b": 3.0, "along c": 19, "normal to the bc plane": "over 50"}, "hole_density_of_states_mass_mₑ": 13, "effective_density_of_valence_states_at_300_K_per_cm3": 1.1e+21, "valence_top_at": "near k = (0.3, 0.44, 0.47)", "distance_to_the_next_valence_band_eV": 0.0}, "ground_state": {"method": "r²SCAN", "program": "dft", "energy_above_hull_meV_per_atom": 26, "magnetic_order": "none"}, "notes_on_the_results": {"notes": ["Holes, whose edge lies at a point near k = (0.3, 0.44, 0.47): 2.95 mₑ along b, 19.1 along c and 140 normal to the bc plane, with a harmonic mean of 7.52. Their density-of-states mass, with all bands and valleys, is 12.5 mₑ. At the edge's own wavevector, the next band lies 0.09 eV lower. Among the states within 0.1 eV of the edge, that vertical distance falls to zero."], "on_the_method": {"known_error": "We have no test on bands as narrow as its holes', whose masses depend strongly on the functional, and whose real carriers often hop as small polarons."}}, "run_times": {"this_property": ["r²SCAN single point with band energies, 2 runs (12 atoms, 36 k-points): 8 s (bands at 1 k-point) and 37 s (bands at 58 k-points) on 4 vCPUs (Intel Xeon).", "r²SCAN single point with band energies, 4 runs (12 atoms, 36 k-points): from 16 s to 24 s (both of those: bands at 320 k-points) on 16 vCPUs (Intel Xeon), summing to 75 s.", "BoltzTraP2, band interpolation and Boltzmann transport (12 atoms, 4 bands, 559 irreducible k-points): 5 s on 4 vCPUs (AMD EPYC).", "Together these used 23 vCPU-minutes."]}}